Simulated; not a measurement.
{"subject": "Segregation of Ga to the coincidence interface of Cu(111) with Ta-terminated WC-type TaN(0001)", "series": ["Guests at the coincidence interface of Cu(111) with Ta-terminated WC-type TaN(0001), in which the guest changes", "Ga at the interfaces of Cu (fcc), in which the other material or the faces that meet changes"], "method": "Plane-wave PAW r²SCAN, at a cutoff of 510 eV, with no spin–orbit coupling, zero-point energy or entropy. The periodic cell has 147 sites and one guest for every 0.66 nm² of the interface, 8.8 Å from its images. Its size is fixed, and its second interface, whose atoms are held, is 14.7 Å away across the Cu. The learned potential PET-MAD proposed forms at the interface from 19 starts. r²SCAN relaxed 6 of those forms, mostly the likeliest to be lowest. The perfect crystal, in a cell of 108 sites, was searched likewise. The starts had the guest both on sites and in holes, and an atom that it replaces goes to the perfect crystal. A guest beside a vacancy wasn't tried, and a large one may lie lower there. Nor was it tried on the sites of the TaN or inside that, where it may lie lower. Relaxations ran to 0.015 eV/Å, looser than the program's default, on 6 k-points with a Gaussian smearing of 0.25 eV. Each energy is a single point on 33 k-points, at a smearing of 0.15 eV, with a search for lower electronic states, extrapolated to no smearing. In those the program solves a few k-points and interpolates to the rest, which isn't its default, and the search's trials take a coarser mesh. The other cells' meshes are about as dense. The other methods are such single points on r²SCAN's lowest structures, scaled to their own volume of Cu: PBEsol (480 eV, lengths × 0.9964) and RPBE (480 eV, lengths × 1.0269). Neighbours are an element's atoms up to 1.25 times as far as its nearest. A segregation energy is a form's energy less that of the guest's lowest form in the perfect crystal, so a negative one means that the interface binds it. Whether the guest would dissolve or precipitate isn't tested.", "known_errors": "In our tests on 6 cases at interfaces, twice the area moved the lowest segregation energy by 0.04 eV on average (8% of the mean size, and at most 0.11 eV), and the change in the work of separation by 0.07 eV on average (8% of the mean size, and at most 0.18 eV). Harder searches on other potentials found a form over 0.05 eV lower, in the bulk or at the interface, in none of 20 random cases, and on the faces in 4 of 20. None of those tests had a compound wire or SiO2. ", "lab_check": "Too few measurements could be compared to pass or fail our segregation energies at interfaces. Against the only one, a loosely measured enthalpy at Al's interface with Al₂O₃, r²SCAN bound the guest too weakly, by 57% of the measured size.", "clean_interface": {"method": "r²SCAN", "surface_cells_of_wire_and_partner": [4, 3], "angle_between_their_shortest_lattice_vectors_deg": 30.0, "wire_strain_percent": 0, "partner_principal_strains_percent": [-0.6, -0.6], "wire_thickness_A": 14.7, "partner_thickness_A": 11.0, "wire_atoms_in_a_full_layer": 12, "wire_atoms_added_at_the_interface": 0, "wires_outer_layers": [{"atoms": 12, "spacing_from_the_partners_first_layer_A": 2.31}], "pairs_across_the_interface": {"Cu-N": {"shortest_A": 3.84}, "Cu-Ta": {"shortest_A": 2.54, "within_3.62_A": {"pairs_per_nm2": 54.2, "mean_A": 2.9}}}, "work_of_separation_J_m2": 3.86, "work_of_parting_one_layer_within_the_wire_J_m2": 3.1, "found_by": "learned potentials' searches over translations and the number of the wire's atoms, with the lowest forms relaxed in r²SCAN. The orientation and termination were chosen, and the interface was kept sharp."}, "in_the_perfect_crystal": [{"form": "in place of Cu", "r²SCAN": {"site_without_the_guest": {"neighbours": "12 Cu at a mean 2.53 Å", "Voronoi_volume_A3": 11.4}, "guest_to_neighbours_A": {"Cu": [2.55, 2.55, 2.55, 2.55, 2.55, 2.55, 2.55, 2.55, 2.55, 2.55, 2.55, 2.55]}, "guest_Voronoi_volume_A3": 11.7, "largest_move_of_the_host_A": 0.02, "guest_Bader_charge_e": 0.27}}], "at_the_interface": [{"form": "in place of Cu, 1.1 Å from the plane", "such_places_per_nm2": 4.52, "r²SCAN": {"site_without_the_guest": {"neighbours": "9 Cu at a mean 2.54 Å and 3 Ta at a mean 2.82 Å", "Voronoi_volume_A3": 12.3}, "guest_to_neighbours_A": {"Cu": [2.37, 2.37, 2.37, 2.58, 2.58, 2.58, 2.71, 2.71, 2.72], "Ta": [2.84, 2.84, 2.84]}, "guest_Voronoi_volume_A3": 12.5, "largest_move_of_the_host_A": 0.03, "guest_Bader_charge_e": -0.01, "segregation_energy_eV": -0.24}}, {"form": "in place of Cu, 1.2 Å from the plane (the roomiest site)", "such_places_per_nm2": 13.55, "r²SCAN": {"site_without_the_guest": {"neighbours": "9 Cu at a mean 2.54 Å and 3 Ta at a mean 2.93 Å", "Voronoi_volume_A3": 12.6}, "guest_to_neighbours_A": {"Cu": [2.36, 2.48, 2.54, 2.54, 2.57, 2.6, 2.6, 2.64, 2.71], "Ta": [2.63, 3.06, 3.07]}, "guest_Voronoi_volume_A3": 12.9, "largest_move_of_the_host_A": 0.16, "guest_Bader_charge_e": 0.01, "segregation_energy_eV": -0.08}}, {"form": "in place of Cu, 3.2 Å from the plane", "such_places_per_nm2": 13.55, "r²SCAN": {"site_without_the_guest": {"neighbours": "12 Cu at a mean 2.53 Å", "Voronoi_volume_A3": 11.5}, "guest_to_neighbours_A": {"Cu": [2.5, 2.5, 2.53, 2.54, 2.54, 2.55, 2.56, 2.56, 2.58, 2.58, 2.59, 2.63]}, "guest_Voronoi_volume_A3": 11.8, "largest_move_of_the_host_A": 0.04, "guest_Bader_charge_e": 0.26, "segregation_energy_eV": -0.05}}, {"form": "in place of Cu, 3.2 Å from the plane (the tightest site)", "such_places_per_nm2": 4.52, "r²SCAN": {"site_without_the_guest": {"neighbours": "12 Cu at a mean 2.53 Å", "Voronoi_volume_A3": 11.5}, "guest_to_neighbours_A": {"Cu": [2.5, 2.5, 2.5, 2.56, 2.56, 2.56, 2.56, 2.56, 2.56, 2.59, 2.59, 2.59]}, "guest_Voronoi_volume_A3": 11.7, "largest_move_of_the_host_A": 0.04, "guest_Bader_charge_e": 0.26, "segregation_energy_eV": -0.04}}, {"form": "interstitial, 1.1 Å from the plane", "such_places_per_nm2": 4.52, "r²SCAN": {"nearest_site_of_the_clean_cell_A": 1.47, "guest_to_neighbours_A": {"Cu": [2.31, 2.31, 2.31, 2.59, 2.59, 2.59, 2.61, 2.62, 2.63], "Ta": [2.86, 2.87, 2.87]}, "guest_Voronoi_volume_A3": 12.0, "largest_move_of_the_host_A": 0.87, "guest_Bader_charge_e": 0.05, "segregation_energy_eV": 0.63}}, {"form": "near a site of Cu, whose atom it has pushed into a hole, 1.0 Å from the plane", "such_places_per_nm2": 13.55, "r²SCAN": {"site_without_the_guest": {"neighbours": "9 Cu at a mean 2.54 Å and 3 Ta at a mean 2.93 Å", "Voronoi_volume_A3": 12.6}, "guest_off_that_site_A": 0.67, "guest_to_neighbours_A": {"Cu": [2.34, 2.36, 2.38, 2.42, 2.44, 2.51, 2.78], "Ta": [2.71, 2.78, 2.92]}, "guest_Voronoi_volume_A3": 12.3, "largest_move_of_the_host_but_for_the_pushed_atom_A": 0.86, "guest_Bader_charge_e": -0.02, "segregation_energy_eV": 0.75}}], "lowest_form": {"segregation_energy_eV": {"r²SCAN": -0.24, "PBEsol": -0.19, "RPBE": -0.22}, "agreement": "The methods agree on the sign. In r²SCAN, PBEsol and RPBE the interface binds the guest. They span 0.05 eV, or 21% of the largest."}, "cohesion": {"method": "The cell is parted between its two materials by 13 Å of vacuum, with a dipole correction, and relaxed. The change in the work of separation is the guest's energy on the faces less that in its lowest form at the interface (Rice and Wang's measure), so a positive one strengthens it and a negative one embrittles it. This is ideal brittle parting, with no plasticity, and it matters only as far as the guest gathers there. r²SCAN relaxed 4 of the potential's forms on the faces. The two materials stay joined at the cell's second interface.", "lab_check": "This sort missed its lab check, of the sign of a guest's effect on adhesion. With the guest in the lowest form that counted on either face, r²SCAN (in some cases r²SCAN+rVV10) had the right sign in 12 of 13 cases where it lowers a measured adhesion, and in 6 of 11 where it raises one (3 of 11 before we found values on oxides' faces unsound, and stopped counting them). With the guest kept on the wire's face those were 9 of 13 and 9 of 11. Most of the measurements are loose, and a bare face can be far more reactive than a real one.", "doubts": ["Some of these results are doubtful; see the notes after them."], "with_the_guest_on_the_face_of_the_wire": {"form": "in place of Cu, 0.2 Å beyond the outermost plane of the face of Cu", "r²SCAN": {"site_without_the_guest": {"neighbours": "9 Cu at a mean 2.52 Å"}, "guest_to_neighbours_A": {"Cu": [2.54, 2.54, 2.54, 2.54, 2.54, 2.54, 2.7, 2.7, 2.7]}, "largest_move_of_the_host_A": 0.03, "guest_Bader_charge_e": 0.19, "change_in_work_function_eV": -0.01, "segregation_energy_eV": -0.48}, "change_in_work_of_separation_eV_per_guest": {"r²SCAN": -0.24, "PBEsol": -0.27, "RPBE": -0.14}, "at_this_coverage": {"r²SCAN": {"J_m2": -0.06, "percent_of_the_clean_work": -1.5}}, "agreement": "The methods agree on the sign. In r²SCAN, PBEsol and RPBE it lowers the work of separation of the interface. They span 0.13 eV, or 48% of the largest."}, "with_the_guest_on_the_face_of_the_other_material": {"form": "added, 2.0 Å beyond the outermost plane of the face of TaN", "r²SCAN": {"guest_to_neighbours_A": {"Ta": [2.67, 2.67, 2.67]}, "largest_move_of_the_host_A": 0.05, "guest_Bader_charge_e": -0.4, "change_in_work_function_eV": -0.39, "segregation_energy_eV": -0.34}, "change_in_work_of_separation_eV_per_guest": {"r²SCAN": -0.1, "PBEsol": 0.16}, "at_this_coverage": {"r²SCAN": {"J_m2": -0.02, "percent_of_the_clean_work": -0.6}}}, "notes_on_the_results": {"doubts": ["In r²SCAN, on the faces, the cell without the guest is magnetic, which may be an artefact.", "The clean Cu parts more easily within itself, so this isn't where the joint would break, and its own atoms may also gain by staying on the other face."]}}, "structure": {"about": "The lowest form at the interface, relaxed in r²SCAN, in Å, from the guest outwards. The interface is normal to z.", "cell": [[7.585, 4.379, 0.0], [-7.585, 4.379, 0.0], [0.0, 0.0, 25.724]], "atoms": "Ga 0.00 0.00 0.00; Cu -1.19 2.05 -0.03; Cu -1.17 -2.06 -0.03; Cu 2.37 0.00 -0.03; Cu -1.29 0.69 -2.12; Cu 0.05 -1.47 -2.12; Cu 1.25 0.77 -2.12; Cu 1.36 2.35 -0.02; Cu -2.71 -0.01 -0.02; Cu 1.37 -2.35 -0.02; Ta 0.83 -1.44 2.30; Ta 0.83 1.45 2.30; Ta -1.67 0.00 2.30; Cu 0.00 2.92 -2.11; Cu -2.53 -1.47 -2.10; Cu 2.54 -1.46 -2.10; Ta 3.40 0.00 2.30; Ta -1.71 -2.94 2.30; Ta -1.71 2.95 2.30; N 1.69 0.00 3.76; N -0.85 -1.46 3.76; N -0.85 1.47 3.76; Cu -2.49 2.93 -2.11; Cu 3.78 0.69 -2.10; Cu -1.29 -3.62 -2.11; Cu 3.88 -2.04 -0.03; Cu 3.89 2.04 -0.02; Cu -0.01 1.46 -4.18; Cu -1.26 -0.74 -4.18; Cu 1.27 -0.72 -4.18; Cu -3.82 0.76 -2.10; Ta -4.23 -1.43 2.29; Ta -4.23 1.44 2.29; N 1.68 -2.91 3.76; N 1.68 2.92 3.76; N -3.37 0.00 3.76; Cu -5.06 0.00 0.01; Cu 5.06 0.00 0.02; Cu 0.00 -2.92 -4.17; Cu -2.53 1.46 -4.17; Cu 2.53 1.46 -4.17; Ta 0.84 -1.46 5.19; Ta 0.84 1.46 5.19; Ta -1.69 0.00 5.19; Cu -5.01 -1.45 -2.10; Cu -3.78 -0.72 -4.17; Cu 1.27 3.64 -4.17; Cu 2.52 -2.92 -4.17; Cu 3.80 -0.74 -4.17; N 4.21 -1.46 3.77; N 4.20 1.47 3.77; Ta 3.36 0.00 5.19; Ta -1.69 -2.92 5.19; Ta -1.69 2.92 5.19; Cu 0.00 0.00 -6.24; Cu -6.33 0.68 -2.10; Cu 5.05 1.46 -4.17; Cu 1.26 2.19 -6.23; Cu 1.26 -2.19 -6.24; Cu -2.53 0.00 -6.24; Cu -1.27 -2.19 -6.23; Cu 2.53 0.00 -6.24; Cu -1.27 2.19 -6.23; Ta -4.22 -1.46 5.19; Ta -4.22 1.46 5.19; N 1.68 0.00 6.64; N -0.85 -1.46 6.64; N -0.85 1.46 6.64; Ta -6.72 0.00 2.29; Cu 7.41 -0.01 -0.03; N 1.68 -2.92 6.64; N 1.68 2.92 6.64; N -3.38 0.00 6.64; Cu 6.32 -0.72 -4.17; Cu 3.79 -2.19 -6.23; Cu -3.79 -2.19 -6.23; Cu 0.00 4.38 -6.23; N 6.74 0.00 3.77; N 4.21 -1.46 6.64; N 4.21 1.46 6.64; Cu -5.06 0.00 -6.23; Cu 5.06 0.00 -6.24; Ta 0.84 -1.46 8.08; Ta 0.84 1.46 8.08; Ta -1.69 0.00 8.08; Cu -0.01 -1.46 -8.30; Cu 1.27 0.72 -8.30; Cu -1.26 0.74 -8.30; Ta -6.75 0.00 5.19; Ta 3.37 0.00 8.08; Ta -1.69 -2.92 8.08; Ta -1.69 2.92 8.08; Cu 2.52 -1.46 -8.30; Cu 0.00 2.92 -8.30; Cu -2.53 -1.46 -8.30; Cu 2.52 2.92 -8.29; Cu 1.26 -3.64 -8.29; Cu -3.79 0.72 -8.29; Cu 3.79 0.74 -8.30; Ta -4.22 -1.46 8.08; Ta -4.22 1.46 8.08; N 6.74 0.00 6.64; N 1.69 0.00 9.51; N -0.85 -1.46 9.51; N -0.85 1.47 9.51; Cu 5.04 -1.46 -8.29; N 1.68 -2.91 9.51; N 1.68 2.92 9.51; N -3.37 0.00 9.51; Cu 6.32 0.72 -8.29; Cu 1.24 -0.76 -10.36; Cu -1.28 -0.69 -10.36; Cu 0.04 1.46 -10.36; N 4.21 -1.46 9.51; N 4.21 1.47 9.51; Ta -6.75 0.00 8.08; Cu 0.00 -2.92 -10.37; Cu 2.52 1.46 -10.37; Cu -2.53 1.46 -10.37; Cu 3.77 -0.69 -10.36; Cu -1.29 3.62 -10.36; Cu -2.49 -2.92 -10.36; Cu -3.82 -0.76 -10.36; Ta 0.82 -1.43 10.98; Ta 0.83 1.44 10.98; Ta -1.67 0.00 10.98; Ta 3.39 0.00 10.98; Ta -1.70 -2.94 10.98; Ta -1.70 2.95 10.98; Cu -5.02 1.46 -10.36; N 6.74 0.00 9.51; Ta -4.23 -1.43 10.98; Ta -4.23 1.44 10.98; Cu -6.34 -0.69 -10.36; Cu -0.01 0.00 -12.47; Cu 2.35 0.01 -12.43; Cu -1.18 -2.04 -12.43; Cu -1.19 2.04 -12.43; Cu 1.34 -2.34 -12.43; Cu 1.35 2.34 -12.43; Cu -2.71 0.01 -12.43; Ta -6.72 0.00 10.98; Cu 3.87 2.04 -12.43; Cu 3.88 -2.04 -12.43; Cu 5.05 0.00 -12.47; Cu -5.06 0.00 -12.47; Cu 7.41 0.01 -12.43"}, "run_times": ["relaxations with the learned potential PET-MAD, which propose the guest's sites, 3 runs (108 to 147 atoms): 104 to 238 s each on 16 vCPUs (AMD EPYC, Intel Xeon).", "r²SCAN relaxation, 4 runs (108 to 109 atoms): 95 to 191 s each on 8 vCPUs (AMD EPYC).", "r²SCAN single point, with a search for lower electronic states, in the DFT code, 3 runs (108 to 147 atoms): 36 to 220 s each on one H200.", "r²SCAN single point, with a search for lower electronic states, in the DFT code (108 atoms): 513 s on 16 vCPUs (AMD EPYC).", "PBEsol stresses of the perfect crystal, for its lattice, in the DFT code (1 atoms): 4 s on 16 vCPUs (AMD EPYC).", "PBEsol single point, with a search for lower electronic states, in the DFT code, 2 runs (108 to 147 atoms): 470 to 542 s each on 16 vCPUs (AMD EPYC, Intel Xeon).", "PBEsol single point, with a search for lower electronic states, in the DFT code, 2 runs (108 to 147 atoms): 22 to 85 s each on one H200.", "RPBE stresses of the perfect crystal, for its lattice, in the DFT code (1 atoms): 5 s on 16 vCPUs (AMD EPYC).", "RPBE single point, with a search for lower electronic states, in the DFT code, 2 runs (108 to 147 atoms): 606 to 888 s each on 16 vCPUs (AMD EPYC, Intel Xeon).", "RPBE single point, with a search for lower electronic states, in the DFT code, 4 runs (108 to 148 atoms): 30 to 93 s each on one H100.", "r²SCAN relaxation, in which at least one calculation stopped for want of memory, 10 runs: 465 to 2,207 s each on 8 vCPUs (AMD EPYC, AMD EPYC 9755, Intel Xeon).", "r²SCAN relaxation, 7 runs (147 to 148 atoms): 298 to 612 s each on 16 vCPUs (AMD EPYC, AMD EPYC 9755, Intel Xeon).", "r²SCAN relaxation, 9 runs (147 to 148 atoms): 14 to 54 s each on one H100.", "r²SCAN single point, with a search for lower electronic states, in the DFT code, 8 runs (147 to 148 atoms): 58 to 161 s each on one H100.", "PBEsol single point, with a search for lower electronic states, in the DFT code, 3 runs (147 to 148 atoms): 36 to 80 s each on one H100.", "r²SCAN single point, with a search for lower electronic states, in the DFT code, in which at least one calculation stopped for want of memory (147 atoms): 4,611 s on 16 vCPUs (AMD EPYC).", "RPBE single point, with a search for lower electronic states, in the DFT code (147 atoms): 85 s on one H200."]}